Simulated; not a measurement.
{"formula": "Sr2ZrPd3As4", "space_group": "P-4m2", "property": "plasma frequency and Fermi velocity", "method": {"name": "r²SCAN", "program": "The DFT code and BoltzTraP2 26.3.1", "known_error": "In our tests on 28 metals, its plasma frequencies missed the measured ones by 13% in the median and were mostly too high, most of all in the magnets Fe and FeSn, at 1.7 and 2.6 times the measured."}, "notes": ["BoltzTraP2 interpolated the bands from 1560 irreducible k-points. The sums over the Fermi surface are at 300 K, without spin–orbit coupling. The plasma frequency is Drude's, unscreened. All electrons are taken to have one mean free path λ, which isn't calculated. Correlations that make electrons heavier are left out."], "structure": {"cell": {"a": 4.412, "c": 10.805}, "sites": [["Sr", "2g", 0, 0.5, 0.2747], ["Zr", "1a", 0, 0, 0], ["Pd", "1b", 0.5, 0.5, 0], ["Pd", "2g", 0, 0.5, 0.6176], ["As", "1c", 0.5, 0.5, 0.5], ["As", "1d", 0, 0, 0.5], ["As", "2g", 0, 0.5, 0.8587]], "relaxed_in": "r²SCAN", "starting_structure": "a calculated one from the Alexandria database"}, "values": {"plasma_frequency_eV": 3.63, "rms_fermi_velocity_1e5_m_per_s": 5.81, "resistivity_times_mean_free_path_1e-16_ohm_m2": 27.7, "lowest_plasma_frequency_eV": 0.56, "highest_plasma_frequency_eV": 4.43, "resistivity_times_mean_free_path_along_best_axis_1e-16_ohm_m2": 19.0, "resistivity_times_mean_free_path_along_worst_axis_1e-16_ohm_m2": 319}, "ground_state": {"method": "r²SCAN", "program": "dft", "energy_above_hull_meV_per_atom": 70, "magnetic_order": "none"}, "notes_on_the_results": {"notes": ["The plasma frequency is 4.43 eV in the ab plane and 0.56 along c, with a root mean square of 3.63. On their own k-mesh, these sums have 0.31 states per eV and atom at the Fermi level.", "The resistivity times λ is 19.0 × 10⁻¹⁶ Ω m² in the ab plane and 319 along c, with a harmonic mean of 27.7."]}, "run_times": {"this_property": ["r²SCAN single point with band energies (10 atoms, 256 k-points, bands at 50 k-points): 29 s on 4 vCPUs (AMD EPYC).", "r²SCAN single point with band energies, 9 runs (10 atoms, 256 k-points): from 11 s (bands at 105 k-points) to 38 s (bands at 320 k-points) on 16 vCPUs (AMD EPYC), summing to 4.1 min.", "BoltzTraP2, band interpolation and Boltzmann transport, 5 runs (10 atoms): from 4 s (4 bands, 50 irreducible k-points) to 29 s (5 bands, 1,560 irreducible k-points) on 4 vCPUs (AMD EPYC), summing to 53 s.", "Together these used 71 vCPU-minutes."]}}